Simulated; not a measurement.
{"material": "BaSnO₃/SrHfO₃ on SrHfO₃(001)", "family": "junctions of perovskite oxides", "design": {"substrate": "SrHfO3", "face": "001", "first": "BaSnO3", "second": "SrHfO3"}, "junction": "BaSnO₃/SrHfO₃ on SrHfO₃(001)", "structure": "perovskite", "substrate": "SrHfO₃", "face": "(001)", "method": {"program": "dft", "version": "0.2.0 for most permittivities and relaxations of superlattices", "settings": "PAW at 520 eV. Each layer is relaxed in r²SCAN as a strained bulk crystal. Its band edges are those of a dielectric-dependent hybrid, which is PBE0 with its share of exact exchange set once to the inverse of the layer's electronic permittivity in r²SCAN. r²SCAN adds the shifts from a finer k-mesh and from spin–orbit coupling. The potentials at the atoms of an r²SCAN superlattice line up the two layers, whose middles are held while the interfaces relax, and the barriers are the mean of its two interfaces'."}, "check_against_measurements": {"summary": "The barrier for holes was compared with five measured junctions (Schafranek et al., 2011; Treske et al., 2015; Baniecki et al., 2017; Kim et al., 2019; Hoffmann et al., 2026), which are too few for a verdict. Two of the five are photoemission values that their authors think 0.3 and 0.4 eV too small, and two more junctions were left out since laboratories disagree. Its mean error was 0.58 eV in a value, more than the measured values' mean size of 0.34 eV, and 0.43 eV in a change between two junctions, which beats predicting no change (0.73 eV) only through one of the five. Two barriers calculated as 1.1 eV were measured as 0.16 and 0.30 eV, and one calculated as −0.54 eV as 0.15 eV. HSE06, which hadn't been chosen beforehand, did better on the same five, with 0.37 eV in a value and 0.16 eV in a change. The barrier for electrons did worse than predicting no change, with a mean error of 1.2 eV on six junctions, whose values were derived from valence offsets and gaps, or from tunnelling fits that their authors call underestimates (Kim et al., 2017 and 2019; Cho et al., 2021). Alloys and the gaps are unchecked.", "properties": {"barrier for holes": {"bar": "missed, with too few cases, an error in a change of 0.43 eV, against a bar of 0.35 and 0.73 for predicting no change, and an error in a value of 0.58 eV, against a bar of 0.17", "least_change_taken_as_resolved": "0.75 eV"}}, "failed": {"barrier for electrons": "an error in a change of 0.83 eV, against a bar of 0.13 and 0.27 for predicting no change"}}, "warnings": "An alloy is one small ordered cell, the interfaces are undoped, and the atoms don't vibrate. Whether a layer could be grown, or would relax its strain, separate or take another structure, is untested. Each bulk layer keeps a centre of inversion, so a ferroelectric is calculated unpolarised. The superlattice's free planes can polarise. In five junctions with a titanate, barring their moves in the plane changed the r²SCAN line-up by up to 0.05 eV. Relaxed in the DFT code's r²SCAN, eleven alloys' lattice constants lay from 0.1% below to 0.8% above the interpolated ones, so an alloy's strains can be out by that much. Two B cations in equal amounts are in rock-salt order, whose gap may be far from a random alloy's. The layers share an AO plane at one interface and a BO₂ plane at the other, and the barriers are the mean of the two. Those planes leave no charge even where the cations' valences differ, so any electron gas is left out.", "definitions": "The barrier for electrons is the second layer's conduction edge less the first's, and that for holes is the first's valence edge less the second's. Of the four methods, the last is the result, and the only one that the check against measurements speaks of. The substrate only sets the lattice in the plane. Strain is positive under tension, against a lattice that in an alloy is interpolated linearly between calculated ones.", "barriers_from_the_first_layer_into_the_second_eV": {"r²SCAN": {"electrons": 3.028, "holes": -0.011}, "HSE06": {"electrons": 3.233, "holes": -0.097}, "dielectric-dependent hybrid": {"electrons": 3.313, "holes": -0.025}, "that hybrid with spin–orbit coupling": {"electrons": 3.248, "holes": -0.07}}, "calculated_alignment": "between straddling and staggered, as one barrier is under 0.1 eV", "layers": [{"material": "BaSnO₃", "is_an_ordered_model_of_an_alloy": false, "strains_along_the_cell_vectors_in_the_plane_percent": [-1.06, -1.06], "principal_strains_in_the_plane_percent": [-1.06, -1.06], "strain_along_the_growth_percent": 0.69, "mean_bonds_A": {"Sn–O": 2.056}, "mean_B_O_B_angles_degrees": {"in the plane": 179.9, "across the plane": 179.9}, "electronic_permittivity_r2scan": 4.29, "share_of_exact_exchange": 0.233, "orbitals_of_the_edges_r2scan": {"valence": {"O 2p": 1.0}, "conduction": {"O 2s": 0.267, "Sn 5s": 0.682, "Ba 5s": 0.007, "Ba 6s": 0.044}}, "gap_eV": {"r²SCAN": 1.745, "HSE06": 2.706, "dielectric-dependent hybrid": 3.254, "that hybrid with spin–orbit coupling": 3.259}, "structure_before_relaxing_A": {"symbols": ["O", "O", "O", "O", "O", "O", "O", "O", "O", "O", "O", "O", "Sn", "Sn", "Sn", "Sn", "Ba", "Ba", "Ba", "Ba"], "cell": [[5.78, 0.0, 0.0], [0.0, 5.78, 0.0], [0.0, 0.0, 8.315061]], "positions": [[1.3005, 1.5895, -0.207872], [4.1905, 1.3005, 0.207872], [1.5895, 4.4795, -0.207872], [4.4795, 4.1905, 0.207872], [0.289006, 0.0, 2.078765], [2.600994, 2.89, 2.078765], [1.3005, 1.5895, 4.365403], [4.1905, 1.3005, 3.949658], [1.5895, 4.4795, 4.365403], [4.4795, 4.1905, 3.949658], [-0.289006, 0.0, 6.236295], [3.179006, 2.89, 6.236295], [0.0, 0.0, 0.0], [2.89, 2.89, 0.0], [0.0, 0.0, 4.15753], [2.89, 2.89, 4.15753], [2.89, 0.0, 2.078765], [0.0, 2.89, 2.078765], [2.89, 0.0, 6.236295], [0.0, 2.89, 6.236295]]}, "structure_after_relaxing_A": {"symbols": ["O", "O", "O", "O", "O", "O", "O", "O", "O", "O", "O", "O", "Sn", "Sn", "Sn", "Sn", "Ba", "Ba", "Ba", "Ba"], "cell": [[5.78, 0.0, 0.0], [0.0, 5.78, 0.0], [0.0, 0.0, 8.319366]], "positions": [[1.445065, 1.444938, 8.318442], [4.335065, 1.445062, 0.000925], [1.444935, 4.334938, 8.318442], [4.334935, 4.335062, 0.000925], [0.001171, -1.9e-05, 2.079842], [2.888829, 2.889981, 2.079842], [1.445065, 1.444938, 4.160608], [4.335065, 1.445062, 4.158759], [1.444935, 4.334938, 4.160608], [4.334935, 4.335062, 4.158759], [5.778829, 1.9e-05, 6.239525], [2.891171, 2.890019, 6.239525], [0.0, -0.0, 0.0], [2.89, 2.89, 0.0], [0.0, -0.0, 4.159683], [2.89, 2.89, 4.159683], [2.890042, -4.4e-05, 2.079842], [-4.2e-05, 2.889956, 2.079842], [2.889958, 4.4e-05, 6.239525], [4.2e-05, 2.890044, 6.239525]]}}, {"material": "SrHfO₃", "is_an_ordered_model_of_an_alloy": false, "strains_along_the_cell_vectors_in_the_plane_percent": [0.0, 0.0], "principal_strains_in_the_plane_percent": [0.0, 0.0], "strain_along_the_growth_percent": -0.1, "mean_bonds_A": {"Hf–O": 2.082}, "mean_B_O_B_angles_degrees": {"in the plane": 158.0, "across the plane": 157.3}, "electronic_permittivity_r2scan": 4.08, "share_of_exact_exchange": 0.245, "orbitals_of_the_edges_r2scan": {"valence": {"O 2p": 0.979, "Hf 5p": 0.009, "Hf 4f": 0.009}, "conduction": {"O 2p": 0.023, "Hf 5d": 0.977}}, "gap_eV": {"r²SCAN": 4.762, "HSE06": 5.842, "dielectric-dependent hybrid": 6.542, "that hybrid with spin–orbit coupling": 6.437}, "structure_before_relaxing_A": {"symbols": ["O", "O", "O", "O", "O", "O", "O", "O", "O", "O", "O", "O", "Hf", "Hf", "Hf", "Hf", "Sr", "Sr", "Sr", "Sr"], "cell": [[5.78, 0.0, 0.0], [0.0, 5.78, 0.0], [0.0, 0.0, 8.174]], "positions": [[1.3005, 1.5895, -0.204354], [4.1905, 1.3005, 0.204354], [1.5895, 4.4795, -0.204354], [4.4795, 4.1905, 0.204354], [0.288995, 0.0, 2.0435], [2.601005, 2.89, 2.0435], [1.3005, 1.5895, 4.291354], [4.1905, 1.3005, 3.882646], [1.5895, 4.4795, 4.291354], [4.4795, 4.1905, 3.882646], [-0.288995, 0.0, 6.1305], [3.178995, 2.89, 6.1305], [0.0, 0.0, 0.0], [2.89, 2.89, 0.0], [0.0, 0.0, 4.087], [2.89, 2.89, 4.087], [2.89, 0.0, 2.0435], [0.0, 2.89, 2.0435], [2.89, 0.0, 6.1305], [0.0, 2.89, 6.1305]]}, "structure_after_relaxing_A": {"symbols": ["O", "O", "O", "O", "O", "O", "O", "O", "O", "O", "O", "O", "Hf", "Hf", "Hf", "Hf", "Sr", "Sr", "Sr", "Sr"], "cell": [[5.78, 0.0, 0.0], [0.0, 5.78, 0.0], [0.0, 0.0, 8.165971]], "positions": [[1.258834, 1.631939, 7.868337], [4.148834, 1.258061, 0.297634], [1.631166, 4.521939, 7.868337], [4.521166, 4.148061, 0.297634], [0.401186, 0.085236, 2.041493], [2.488814, 2.975236, 2.041493], [1.258834, 1.631939, 4.380619], [4.148834, 1.258061, 3.785352], [1.631166, 4.521939, 4.380619], [4.521166, 4.148061, 3.785352], [5.378814, -0.085236, 6.124478], [3.291186, 2.804764, 6.124478], [0.0, -0.0, 0.0], [2.89, 2.89, 0.0], [0.0, -0.0, 4.082985], [2.89, 2.89, 4.082985], [2.920669, -0.14694, 2.041493], [-0.030669, 2.74306, 2.041493], [2.859331, 0.14694, 6.124478], [0.030669, 3.03694, 6.124478]]}}], "superlattice": {"thicknesses_A": {"BaSnO₃": 22.9, "SrHfO₃": 26.5}, "atoms_held": [1, 3, 6, 8, 11, 14, 17, 20, 23, 26, 29, 31, 34, 36, 39, 42, 45, 48, 51, 53, 56, 59, 63, 66, 70, 73, 76, 79, 82, 85, 89, 92, 95, 98, 102, 105, 108, 111, 115, 118], "structure_before_relaxing_A": {"symbols": ["O", "O", "O", "O", "O", "O", "O", "O", "O", "O", "O", "O", "O", "O", "O", "O", "O", "O", "O", "O", "O", "O", "O", "O", "O", "O", "O", "O", "O", "O", "O", "O", "O", "Sn", "Sn", "Sn", "Sn", "Sn", "Sn", "Sn", "Sn", "Sn", "Sn", "Sn", "Ba", "Ba", "Ba", "Ba", "Ba", "Ba", "Ba", "Ba", "Ba", "Ba", "Ba", "O", "O", "O", "O", "O", "O", "O", "O", "O", "O", "O", "O", "O", "O", "O", "O", "O", "O", "O", "O", "O", "O", "O", "O", "O", "O", "O", "O", "O", "O", "O", "O", "O", "O", "O", "O", "O", "O", "O", "Hf", "Hf", "Hf", "Hf", "Hf", "Hf", "Hf", "Hf", "Hf", "Hf", "Hf", "Hf", "Hf", "Sr", "Sr", "Sr", "Sr", "Sr", "Sr", "Sr", "Sr", "Sr", "Sr", "Sr", "Sr", "Sr"], "cell": [[5.78, 0.0, 0.0], [0.0, 5.78, 0.0], [0.0, 0.0, 49.417662]], "positions": [[1.445065, 1.444938, 49.416738], [1.445065, 1.444938, 8.318442], [1.445065, 1.444938, 16.637808], [4.335065, 1.445062, 8.320291], [4.335065, 1.445062, 16.639657], [1.444935, 4.334938, 49.416738], [1.444935, 4.334938, 8.318442], [1.444935, 4.334938, 16.637808], [4.334935, 4.335062, 8.320291], [4.334935, 4.335062, 16.639657], [0.001171, 5.779981, 2.079842], [0.001171, 5.779981, 10.399208], [0.001171, 5.779981, 18.718574], [2.888829, 2.889981, 2.079842], [2.888829, 2.889981, 10.399208], [2.888829, 2.889981, 18.718574], [1.445065, 1.444938, 4.160608], [1.445065, 1.444938, 12.479974], [1.445065, 1.444938, 20.79934], [4.335065, 1.445062, 4.158759], [4.335065, 1.445062, 12.478125], [4.335065, 1.445062, 20.797491], [1.444935, 4.334938, 4.160608], [1.444935, 4.334938, 12.479974], [1.444935, 4.334938, 20.79934], [4.334935, 4.335062, 4.158759], [4.334935, 4.335062, 12.478125], [4.334935, 4.335062, 20.797491], [5.778829, 1.9e-05, 6.239525], [5.778829, 1.9e-05, 14.558891], [2.891171, 2.890019, 6.239525], [2.891171, 2.890019, 14.558891], [2.891171, 2.890019, 22.878257], [0.0, 0.0, -0.0], [0.0, 0.0, 8.319366], [0.0, 0.0, 16.638732], [2.89, 2.89, 8.319366], [2.89, 2.89, 16.638732], [0.0, 0.0, 4.159683], [0.0, 0.0, 12.479049], [0.0, 0.0, 20.798415], [2.89, 2.89, 4.159683], [2.89, 2.89, 12.479049], [2.89, 2.89, 20.798415], [2.890042, 5.779956, 2.079842], [2.890042, 5.779956, 10.399208], [2.890042, 5.779956, 18.718574], [5.779958, 2.889956, 2.079842], [5.779958, 2.889956, 10.399208], [5.779958, 2.889956, 18.718574], [2.889958, 4.4e-05, 6.239525], [2.889958, 4.4e-05, 14.558891], [4.2e-05, 2.890044, 6.239525], [4.2e-05, 2.890044, 14.558891], [4.2e-05, 2.890044, 22.878257], [1.258834, 1.631939, 24.622115], [1.258834, 1.631939, 32.788086], [1.258834, 1.631939, 40.954057], [4.148834, 1.258061, 25.217383], [4.148834, 1.258061, 33.383354], [4.148834, 1.258061, 41.549325], [4.148834, 1.258061, 0.297634], [1.631166, 4.521939, 24.622115], [1.631166, 4.521939, 32.788086], [1.631166, 4.521939, 40.954057], [4.521166, 4.148061, 25.217383], [4.521166, 4.148061, 33.383354], [4.521166, 4.148061, 41.549325], [4.521166, 4.148061, 0.297634], [0.401186, 0.085236, 26.961242], [0.401186, 0.085236, 35.127213], [0.401186, 0.085236, 43.293184], [2.488814, 2.975236, 26.961242], [2.488814, 2.975236, 35.127213], [2.488814, 2.975236, 43.293184], [1.258834, 1.631939, 29.300368], [1.258834, 1.631939, 37.466339], [1.258834, 1.631939, 45.63231], [4.148834, 1.258061, 28.705101], [4.148834, 1.258061, 36.871072], [4.148834, 1.258061, 45.037043], [1.631166, 4.521939, 29.300368], [1.631166, 4.521939, 37.466339], [1.631166, 4.521939, 45.63231], [4.521166, 4.148061, 28.705101], [4.521166, 4.148061, 36.871072], [4.521166, 4.148061, 45.037043], [5.378814, 5.694764, 22.878256], [5.378814, 5.694764, 31.044227], [5.378814, 5.694764, 39.210198], [5.378814, 5.694764, 47.376169], [3.291186, 2.804764, 31.044227], [3.291186, 2.804764, 39.210198], [3.291186, 2.804764, 47.376169], [0.0, 0.0, 24.919749], [0.0, 0.0, 33.08572], [0.0, 0.0, 41.251691], [2.89, 2.89, 24.919749], [2.89, 2.89, 33.08572], [2.89, 2.89, 41.251691], [2.89, 2.89, 0.0], [0.0, 0.0, 29.002734], [0.0, 0.0, 37.168705], [0.0, 0.0, 45.334676], [2.89, 2.89, 29.002734], [2.89, 2.89, 37.168705], [2.89, 2.89, 45.334676], [2.920669, 5.63306, 26.961242], [2.920669, 5.63306, 35.127213], [2.920669, 5.63306, 43.293184], [5.749331, 2.74306, 26.961242], [5.749331, 2.74306, 35.127213], [5.749331, 2.74306, 43.293184], [2.859331, 0.14694, 22.878256], [2.859331, 0.14694, 31.044227], [2.859331, 0.14694, 39.210198], [2.859331, 0.14694, 47.376169], [0.030669, 3.03694, 31.044227], [0.030669, 3.03694, 39.210198], [0.030669, 3.03694, 47.376169]]}, "structure_after_relaxing_A": {"symbols": ["O", "O", "O", "O", "O", "O", "O", "O", "O", "O", "O", "O", "O", "O", "O", "O", "O", "O", "O", "O", "O", "O", "O", "O", "O", "O", "O", "O", "O", "O", "O", "O", "O", "Sn", "Sn", "Sn", "Sn", "Sn", "Sn", "Sn", "Sn", "Sn", "Sn", "Sn", "Ba", "Ba", "Ba", "Ba", "Ba", "Ba", "Ba", "Ba", "Ba", "Ba", "Ba", "O", "O", "O", "O", "O", "O", "O", "O", "O", "O", "O", "O", "O", "O", "O", "O", "O", "O", "O", "O", "O", "O", "O", "O", "O", "O", "O", "O", "O", "O", "O", "O", "O", "O", "O", "O", "O", "O", "O", "Hf", "Hf", "Hf", "Hf", "Hf", "Hf", "Hf", "Hf", "Hf", "Hf", "Hf", "Hf", "Hf", "Sr", "Sr", "Sr", "Sr", "Sr", "Sr", "Sr", "Sr", "Sr", "Sr", "Sr", "Sr", "Sr"], "cell": [[5.78, 0.0, 0.0], [0.0, 5.78, 0.0], [0.0, 0.0, 49.417662]], "positions": [[1.373424, 1.51161, 49.220374], [1.445065, 1.444938, 8.318442], [1.417387, 1.47304, 16.618188], [4.335065, 1.445062, 8.320291], [4.312478, 1.425519, 16.663337], [1.49684, 4.412985, 49.220808], [1.444935, 4.334938, 8.318442], [1.468471, 4.36121, 16.606066], [4.334935, 4.335062, 8.320291], [4.358165, 4.312119, 16.656888], [0.125407, 5.786086, 2.083419], [0.001171, 5.779981, 10.399208], [0.061045, 5.764863, 18.71396], [2.780685, 2.894749, 2.095252], [2.888829, 2.889981, 10.399208], [2.820476, 2.900627, 18.714063], [1.459804, 1.431265, 4.218076], [1.445065, 1.444938, 12.479974], [1.539462, 1.346885, 20.890875], [4.349286, 1.458077, 4.112364], [4.335065, 1.445062, 12.478125], [4.409718, 1.52075, 20.686235], [1.430186, 4.32336, 4.218433], [1.444935, 4.334938, 12.479974], [1.393854, 4.285914, 20.89281], [4.325224, 4.349973, 4.112075], [4.334935, 4.335062, 12.478125], [4.237547, 4.429549, 20.753752], [5.747975, 0.001333, 6.243245], [5.778829, 1.9e-05, 14.558891], [2.922747, 2.89131, 6.241769], [2.891171, 2.890019, 14.558891], [3.029592, 2.8146, 22.841111], [-0.013323, 0.017088, -0.013108], [0.0, 0.0, 8.319366], [0.00392, 0.000915, 16.636202], [2.89, 2.89, 8.319366], [2.883793, 2.892715, 16.635816], [0.00989, 0.002194, 4.163398], [0.0, 0.0, 12.479049], [-0.010136, 0.003643, 20.793303], [2.88177, 2.892298, 4.164414], [2.89, 2.89, 12.479049], [2.897964, 2.889611, 20.791713], [2.900569, 5.783632, 2.104536], [2.890042, 5.779956, 10.399208], [2.890506, 5.786086, 18.715326], [5.771388, 2.890833, 2.102256], [5.779958, 2.889956, 10.399208], [5.776645, 2.897622, 18.701856], [2.891285, 0.000464, 6.244665], [2.889958, 4.4e-05, 14.558891], [-0.000594, 2.890508, 6.244401], [4.2e-05, 2.890044, 14.558891], [0.007567, 2.901474, 22.824369], [1.244022, 1.648324, 24.82014], [1.258834, 1.631939, 32.788086], [1.257607, 1.633905, 40.956506], [4.147823, 1.238831, 25.117164], [4.148834, 1.258061, 33.383354], [4.14533, 1.256831, 41.54639], [4.271954, 1.385093, 0.131101], [1.707601, 4.578723, 24.680497], [1.631166, 4.521939, 32.788086], [1.631505, 4.524584, 40.956065], [4.5539, 4.119468, 25.137063], [4.521166, 4.148061, 33.383354], [4.523969, 4.146682, 41.546248], [4.402619, 4.284464, 0.125818], [0.349701, 0.025293, 26.965302], [0.401186, 0.085236, 35.127213], [0.3857, 0.088952, 43.293029], [2.544938, 3.001026, 26.962646], [2.488814, 2.975236, 35.127213], [2.500884, 2.979853, 43.287836], [1.250601, 1.637785, 29.266159], [1.258834, 1.631939, 37.466339], [1.215475, 1.679709, 45.593867], [4.137224, 1.241452, 28.705146], [4.148834, 1.258061, 36.871072], [4.117644, 1.233214, 45.076303], [1.640502, 4.525479, 29.300701], [1.631166, 4.521939, 37.466339], [1.674385, 4.568897, 45.593085], [4.542832, 4.12347, 28.744476], [4.521166, 4.148061, 36.871072], [4.550189, 4.121863, 45.079498], [5.57305, 5.793764, 22.843456], [5.38166, 5.702243, 31.047848], [5.378814, 5.694764, 39.210198], [5.460481, 5.730253, 47.371689], [3.28715, 2.792752, 31.046989], [3.291186, 2.804764, 39.210198], [3.199528, 2.835119, 47.371812], [0.031205, -0.023156, 24.924822], [0.0, 0.0, 33.08572], [-0.002758, 0.001343, 41.249397], [2.880692, 2.876557, 24.925955], [2.89, 2.89, 33.08572], [2.891912, 2.891479, 41.247711], [2.905791, 2.908399, -0.013435], [-0.006137, -0.006104, 29.008594], [0.0, 0.0, 37.168705], [0.010612, 0.000869, 45.333643], [2.89958, 2.892593, 29.007963], [2.89, 2.89, 37.168705], [2.875874, 2.890203, 45.325664], [2.907804, 5.647328, 26.927456], [2.920669, 5.63306, 35.127213], [2.914909, 5.634235, 43.297751], [5.769987, 2.744077, 26.964195], [5.749331, 2.74306, 35.127213], [5.75209, 2.74402, 43.298175], [2.912617, 0.031845, 22.782253], [2.860328, 0.147276, 31.043086], [2.859331, 0.14694, 39.210198], [2.885594, 0.10626, 47.404754], [0.031494, 3.034331, 31.038974], [0.030669, 3.03694, 39.210198], [-0.006882, 2.995364, 47.404413]]}}, "run_times": ["r²SCAN relaxation of a strained layer in the DFT code, 4 runs (20 atoms): 43 to 96 s each on 16 vCPUs (AMD EPYC, Intel Xeon).", "r²SCAN bands and permittivity of a strained layer in the DFT code, 2 runs (20 atoms): 124 to 161 s each on 16 vCPUs (Intel Xeon).", "r²SCAN, HSE06, dielectric-dependent hybrid and spin–orbit levels of a strained layer in the DFT code, 2 runs (20 atoms): 144 to 177 s each on 16 vCPUs (AMD EPYC).", "r²SCAN relaxation of the superlattice (120 atoms): 481 s on 16 vCPUs (Intel Xeon)."]}